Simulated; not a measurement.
{"formula": "La2Pd5Si2", "space_group": "P4/mmm", "property": "optical response and colour of a metal", "method": {"name": "r²SCAN", "program": "dft", "known_error": "In our tests on 21 metals, its reflectance near 633 nm missed the measured one by 4 percentage points in the median, but by 19 to 28 in copper, TiN and AuAl₂, and in an earlier test by 38 in VN."}, "notes": ["The spectrum is that of independent particles, without local fields or spin–orbit coupling. The free electrons' damping isn't calculated, but taken as 0.1 eV. The transitions between bands are smeared by 0.1 eV, and their lifetimes, which would smooth peaks and dips, are left out.", "A reflectance is a flat surface's at normal incidence, and the colour is that of its mirror reflection in daylight. They and ε are means over polarisations. The film is free-standing and has that mean ε, and the sunlight is AM1.5G. The sphere is far smaller than the wavelength, and a value for a range is a mean over photon energy.", "r²SCAN misplaces the f levels of La, so the transitions from or to them are unreliable.", "The lowest plasmon is taken as the first energy at which ε₁ rises through zero with an ε₂ under 2, or under 5 if that zero is sharp. The strongest peak of energy loss can lie far higher. Over 8 eV ε₁ often grazes zero, so the plasmon can be many eV wide, and another zero could have counted. Its energy hasn't been tested against measurement."], "structure": {"cell": {"a": 4.312, "c": 8.954}, "sites": [["La", "1a", 0, 0, 0], ["La", "1b", 0, 0, 0.5], ["Pd", "1c", 0.5, 0.5, 0], ["Pd", "4i", 0, 0.5, 0.2321], ["Si", "2h", 0.5, 0.5, 0.3634]], "relaxed_in": "r²SCAN", "starting_structure": "a calculated one from the Alexandria database"}, "values": {"unscreened_plasma_energy_of_free_electrons_eV": 3.72, "least_unscreened_plasma_energy_over_polarisations_eV": 3.28, "polarisation_of_plasmon_and_onset": "across c", "lowest_plasmon_eV": 12.72, "interband_onset_eV": null, "reflectance_percent": {"450 nm": 44, "550 nm": 56, "633 nm": 60, "650 nm": 60}, "permittivity_at_633_nm": {"ε1": -4.2, "ε2": 23}, "interband_ε2": {"0.5 eV": 52, "0.75 eV": 28, "1 eV": 13, "1.25 eV": 19, "1.5 eV": 34, "2 eV": 22, "3 eV": 9.6, "5 eV": 9.7}, "plasmonic_quality_−ε1/ε2_at_633_nm": 0.18, "colour_CIELAB": {"L*": 80, "a*": -3, "b*": 11, "C*": 11}, "sunlight_absorbed_by_an_opaque_piece_percent": 44, "daylight_through_a_10_nm_film_percent": 24, "width_of_hyperbolic_range_eV": 0.0, "absorption_of_a_small_sphere_in_water_um2_per_um3": {"400 to 700 nm": 19, "700 to 1350 nm": 4.8}, "mean_interband_ε2_from_800_to_2500_nm": 26}, "ground_state": {"method": "r²SCAN", "program": "dft", "energy_above_hull_meV_per_atom": 24, "magnetic_order": "none"}, "notes_on_the_results": {"notes": ["The free electrons' plasma energy is 3.72 eV (3.9 across c and 3.3 along c). The plasmon is given for light polarised across c, where the crystal conducts best. That polarisation's ε₁ first rises through zero at 1.03 eV, but with an ε₂ of 13 that is too damped to count as a plasmon. The lowest zero that is sharp, or has little loss, is the plasmon at 12.72 eV.", "Up to 8 eV, the mean ε₂ of the transitions between bands has a local peak of 36 at 1.6 eV. For light polarised across c, the ε₂ of the transitions between bands is already over 1 at 0.3 eV, the lowest energy that is looked at, so no onset is given. A clear window, in which it stays under 1 just above the plasmon, is looked for only where the plasmon lies under 5 eV.", "The absorption of a small sphere of it in water has no strong, clear peak between 0.5 and 5 eV, but rises to 47 μm² per μm³ by 5 eV. The sphere's plasmon needs ε₁ near −3.5 and a small ε₂.", "From 3.27 eV to 3.63 eV, ε₁ is negative for one polarisation and positive for another, and that is the widest of several such stretches. But to count as hyperbolic it has to be larger in size than ε₂ in both, and no such range is 0.05 eV wide. Within that stretch it comes nearest at 3.36 eV, where ε is 1.1 + 8.8i across c and −0.36 + 10i along c."]}, "run_times": {"this_property": ["r²SCAN single point with independent-particle optics (9 atoms, 384 k-points, 192-point k-mesh for the optics, 159 bands, k·p interpolation between the k-points): 1.9 min on 4 vCPUs (AMD EPYC)."]}}